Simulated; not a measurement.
{"formula": "RbTcO2F4", "space_group": "P-42_1m", "property": "one free layer's structure and bands, and the energy to peel it off the crystal", "method": {"name": "r²SCAN+rVV10, with HSE06 for the gap that is marked so", "program": "dft", "known_error": "In our tests its exfoliation energies lay within the wide scatter of measurements for three crystals and 35% under the one measurement for a fourth, the gaps of 11 monolayers were on average a fifth narrower than tunnelling spectra give on a substrate (which itself narrows them), and the ionisation energies of three dichalcogenides were within 0.15 eV of the usual values on a substrate, so that with the narrow gaps their affinities came out 0.4 to 0.6 eV too large, while wide-gap BN's ionisation energy was 1.5 eV too small. Those tests were all without HSE06."}, "notes": ["The layer's values leave out spin–orbit coupling.", "The shortest contact between the crystal's layers is O–F.", "The layer was relaxed with about 14 Å of vacuum between its images, keeping its symmetry, and wasn't tested for distortions or unstable vibrations. Its cell is converged to about 0.3% by its stress, with any steps made between relaxations in fixed cells.", "The space group and the ground state are the bulk crystal's, as are the sizes of the errors in the later notes, though their warnings about the method hold for the layer too.", "The remaining notes are on the crystal's structure and ground state.", "The gap of a halide in r²SCAN+rVV10 is typically 25 to 35% too narrow, by our tests."], "caution": "Some of these results are doubtful; see the notes after them.", "structure": {"free_layer": {"layer_group_in_its_standard_setting": "p-42_1m", "cell": {"a": 5.682, "b": 5.682, "gamma": 90.0}, "columns": ["element", "x", "y", "height_Å"], "atoms": [["Rb", 0.0, 0.5, -1.077], ["Rb", 0.5, 0.0, 1.077], ["Tc", 0.5, 0.0, -2.982], ["Tc", 0.0, 0.5, 2.982], ["O", 0.3369, 0.8369, -4.008], ["O", 0.6631, 0.1631, -4.008], ["O", 0.1631, 0.3369, 4.008], ["O", 0.8369, 0.6631, 4.008], ["F", 0.2693, 0.2307, -2.7], ["F", 0.7307, 0.7693, -2.7], ["F", 0.3448, 0.8448, -1.42], ["F", 0.6552, 0.1552, -1.42], ["F", 0.1552, 0.3448, 1.42], ["F", 0.8448, 0.6552, 1.42], ["F", 0.2307, 0.7307, 2.7], ["F", 0.7693, 0.2693, 2.7]], "relaxed_in": "r²SCAN+rVV10"}, "bulk_crystal": {"cell": {"a": 5.602, "c": 9.57}, "sites": [["Rb", "2c", 0, 0.5, 0.109], ["Tc", "2c", 0, 0.5, 0.6843], ["O", "4e", 0.1657, 0.6657, 0.5772], ["F", "4e", 0.157, 0.657, 0.848], ["F", "4e", 0.2667, 0.7667, 0.2848]], "relaxed_in": "r²SCAN+rVV10", "starting_structure": "a guess, made by putting other elements into another crystal's structure, and relaxing or resizing it with learned potentials"}}, "values": {"exfoliation_energy_meV_per_Å2": 10.7, "exfoliation_energy_meV_per_atom": 21, "layer_band_gap_eV": 2.95, "layer_gap_is_direct": null, "layer_least_direct_gap_eV": 2.95, "layer_least_direct_gap_at": "M", "layer_band_gap_hse06_eV": 4.25, "layer_ionisation_energy_eV": 9.1, "layer_electron_affinity_eV": 6.15, "layer_magnetic_order": "none", "layer_thickness_between_outermost_nuclei_Å": 8.02, "layer_strain_when_freed_percent": 1.4, "layer_spacing_in_the_crystal_Å": 9.57, "shortest_contact_between_layers_Å": 2.91}, "ground_state": {"method": "r²SCAN+rVV10", "program": "dft", "energy_above_hull_meV_per_atom": 12, "magnetic_order": "none"}, "notes_on_the_results": {"notes": ["The layer's gap comes out indirect, with its valence top at Γ and its conduction bottom at M, but by under 0.1 eV, too little for the method to settle.", "In HSE06, by the DFT code, at the same positions and without spin–orbit coupling, the layer's gap is 4.25 eV, direct or nearly so. The crystal's gap in HSE06 is 4.23 eV."]}, "run_times": {"this_property": ["r²SCAN+rVV10 single point, 6 runs (16 atoms): from 9 s to 36 s (both of those: 48 k-points) on 4 vCPUs, summing to 2.3 min.", "r²SCAN+rVV10 relaxation in a fixed cell, 3 runs (16 atoms, 16 k-points, cell with vacuum, 6 steps): 8 to 12 s each on 16 vCPUs, summing to 29 s.", "r²SCAN+rVV10 single point with band energies, 2 runs (16 atoms, 16 k-points, cell with vacuum): 7 s (bands at 16 k-points) and 12 s (bands at 29 k-points) on 16 vCPUs (AMD EPYC).", "HSE06 single point with band energies (16 atoms, 16 k-points, bands at 2 k-points, cell with vacuum): 15 s on 32 vCPUs (AMD EPYC).", "HSE06 single point (16 atoms, 32 k-points): 15 s on 16 vCPUs (AMD EPYC).", "Together these used 34 vCPU-minutes."]}}